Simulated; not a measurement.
{"formula": "Ag2SnTeSe2", "space_group": "Cmc2_1", "property": "point defect", "of": {"defect": "N on Te's site"}, "method": {"name": "r²SCAN+rVV10 supercell at one k-point, searched from several starting structures in PBEsol, corrected for its size, and set against HSE06's band edges", "program": "VASP 6.6.1, with our DFT code for the band edges and the permittivity, and pydefect 0.10.1 for the correction", "known_error": "Twenty-four acceptors' levels were 0.26 eV from measured ones on average, and mostly too deep; formation energies were 0.5 eV off for Schottky and Frenkel pairs, nearly all in halides, and a like calculation of neutral oxygen vacancies was 0.8 eV off."}, "notes": ["Charges from +1 to −1 were calculated, in a supercell of 48 atoms whose images lie 10.5 Å apart. There, at one mean-value k-point, away from Γ, VASP relaxed eight defect structures with PBEsol, and then, with r²SCAN+rVV10, the best at each charge that the defect held. A relaxation stops, often at its first step in the second functional, once it is predicted to gain under 4 meV more in the first or 8 meV in the second, and that gain is counted. One that runs out of steps may have up to 50 meV left. The size correction (after Kumagai and Oba) uses a static permittivity of 10.7 to 12.9 by axis, from our DFT code's perturbation theory with r²SCAN. That functional gives this crystal a direct gap of only 0.27 eV, so the permittivity is a rough one, from a coarse k-mesh that avoids the points of high symmetry.", "Only the nearest neighbours are listed, so longer bonds may be left out.", "The remaining notes are on the crystal's structure and ground state.", "The ground state's two gaps alone don't show whether spin–orbit coupling has inverted the bands.", "r²SCAN+rVV10 puts Cu's and Ag's filled d levels too high, so such a compound's gap is typically 0.6 to 1.1 eV too narrow, and can close."], "caution": "Some of these results are doubtful; see the notes after them.", "values": {"stable_charges": null, "transition_levels": null, "formation_energy_with_fermi_level_at_valence_band_top_eV": null, "formation_energy_with_fermi_level_in_mid_gap_eV": null}, "structure": {"cell": {"a": 12.781, "b": 7.557, "c": 7.246}, "sites": [["Ag", "8b", 0.1724, 0.1549, 0], ["Sn", "4a", 0, 0.3161, 0.4534], ["Te", "4a", 0, 0.3271, 0.8446], ["Se", "8b", 0.1682, 0.1672, 0.3611]], "relaxed_in": "r²SCAN+rVV10", "starting_structure": "a calculated one from the Alexandria database"}, "ground_state": {"method": "r²SCAN+rVV10", "program": "our DFT code", "energy_above_hull_meV_per_atom": 61, "magnetic_order": "none"}, "notes_on_the_results": {"notes": ["The band edges are HSE06's, by our DFT code, 0.7 eV apart. Aligned by the mean electrostatic potential, HSE06's valence-band top lies 0.31 eV below r²SCAN+rVV10's, and its conduction-band bottom 0.21 eV above r²SCAN+rVV10's, whose gap is 0.22 eV with the supercell's settings. These values leave out spin–orbit coupling, which narrows the ground state's gap by 0.09 eV. Unless it is said below, a deep level stays put while those edges move, so its depth changes by that edge's shift.", "The defect's levels aren't settled, since at a charge of +1 the whole cell rearranged. Started from the same rearrangement, the perfect supercell gains nothing that matters in PBEsol, so the rearrangement is the defect's own, and reaches too far for this cell.", "The study goes on without counting those runs of the defect, so none of the numbers below is settled. That leaves no calculated state at a charge of +1, though one there may be stable. It may lie far lower, so any formation energy below may be far too high, and any charge beyond those that were calculated is a guess. As the Fermi level rises through the gap, the defect's charge goes from 0 to −1. (0/−1) is shallow: no deeper state of its hole was found, and a hydrogen-like model with a calculated band mass of 0.7 free-electron masses binds it by roughly 0.07 eV.", "At a charge of −1, it has 2 Sn at 2.08 Å and 2 Ag at 2.30 Å, where Te had 2 Ag at 2.80 Å and 2 Sn at 2.81 to 2.84 Å, and lies 0.4 Å off the site, and 2 Ag atoms have moved 0.8 Å towards the defect's site.", "Formation energy, not settled: 3.04 eV with the Fermi level in mid-gap (3.34 eV at the valence-band top and 2.66 eV at the conduction-band bottom), under the conditions of growth that favour the defect most, with chemical potentials, counted from the elements at 0 K, of −1.03 eV for N and −0.05 eV for Te, in equilibrium with N₂ gas at 1000 K and 1 bar, solid Ag₂Te from the Materials Project, solid SnSe₂ from the Materials Project and solid AgSnSe₂ from the Materials Project. These energies put the crystal 61 meV per atom above its competing phases of other formulas, so it is taken as level with them, which narrows the chemical potentials' range or fixes them.", "At a charge of +1 at least one starting structure didn't settle, or rearranged the whole cell, and is left out.", "These further numbers aren't settled. A state at a charge of +1 isn't counted, since the whole cell rearranged. If it is counted, then by r²SCAN+rVV10's own states, at +1 and −1, the uncounted state at a charge of +1 misses being stable by 0.99 eV."]}, "run_times": {"this_property": ["Our DFT code, r²SCAN single point, 2 runs (12 atoms): 8 s (36 k-points) and 26 s (5×5×5 k-mesh) on 4 vCPUs.", "Our DFT code, r²SCAN single point with band energies, 3 runs (12 atoms, 72 k-points): from 17 s (bands at 4 k-points) to 1.8 min (bands at 76 k-points) on 4 vCPUs (Intel Xeon), summing to 2.4 min.", "Our DFT code, HSE06 single point with band energies, 2 runs (12 atoms, 60 k-points): 3.6 min (bands at 2 k-points) and 4.6 min (bands at 5 k-points) on 16 vCPUs (AMD EPYC).", "Our DFT code, HSE06 single point (12 atoms, 60 k-points): 3.1 min on 16 vCPUs (AMD EPYC).", "Our DFT code, r²SCAN single point with band energies (12 atoms, 64 k-points, bands at 4 k-points): 22 s on 4 vCPUs (AMD EPYC).", "Our DFT code, r²SCAN DFPT permittivity and Born charges with their ground state (12 atoms, 3×3×3 k-mesh): 4.0 min on 16 vCPUs (AMD EPYC).", "Our DFT code, r²SCAN DFPT Γ-point phonons with their ground state (12 atoms, 3×3×3 k-mesh): 17 min on 16 vCPUs (AMD EPYC).", "pydefect, finite-size charge corrections, 8 runs: 2 to 3 s each on 4 vCPUs (AMD EPYC), summing to 19 s.", "Its runs, timed or not, include those on the perfect crystal, and any on an element, but not those behind its hull of competing phases."]}}